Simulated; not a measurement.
{"material": "amorphous SiO₂/largely crystalline HfO₂ with an oxide layer of Tl", "family": "dipole layers between amorphous silica and largely crystalline hafnia", "design": {"dopant": "Tl", "codopant": null, "share": 50}, "added_cations_1e14_per_cm2": {"Tl": 7.26}, "method": "Learned potentials made this structure. NEP89 quenched the two films, and PET-MAD relaxed them, and then, with every mass set to 25 u, melted the middle of the stack at 5000 K, held it at 3200 K for 4.5 ps, cooled it to 1400 K in 9 ps and then to 100 K, and relaxed it. r²SCAN at 500 eV (PAW, Γ point, dipole correction) then relaxed it for up to 12 steps, towards 0.12 eV/Å. Atoms tagged 0 stayed where the potentials put them, and those tagged 2 moved as one body. The undoped stacks' and crystalline oxides' values were calculated beforehand in the DFT code, with the same PAW files. A threshold shift is the vacuum step of a blank, which is the same stack with a layer of HfO₂, less this stack's.", "check_against_measurements": "This method missed its check: for six elements, differences between mean shifts were 0.32 V off, where 0.25 was allowed and predicting no change gives 0.44. That supports a large change's direction, and not its size. The other quantities are unchecked. No measured shift was compared for Tl.", "limits": "There is no silicon channel, gate metal or fixed charge, and the layer was put at the interface by hand. The potentials have no explicit long-range electrostatics. PET-MAD's energies favour large dipoles more than r²SCAN's do, so it probably exaggerates differences between layers. The slab's free faces can set its gap. The melt's height is fixed by an assumed volume for each oxide, which the added thickness mostly repeats.", "note": "This is one small glass. Its step scatters from glass to glass by 0.6 to 1.2 V, depending on the layer, so only the mean of many is a prediction. A state's shares are as the DFT code divides it among the atoms, and another division would give other shares.", "zero_of_the_shifts": "The blank only adds HfO₂ to HfO₂, which should shift nothing, yet its vacuum step lies 0.26 ± 0.05 V from that of the stack with no layer, for an unknown cause. So the zero of these shifts is unsure by about that much, and those from the blank were mostly more negative than the measured ones.", "threshold_shift_of_all_cells_V": {"mean": -1.111, "standard_error": 0.082, "cells": 122, "mean_from_the_stack_with_no_layer": -0.859}, "r2SCAN": {"vacuum_step_hafnia_less_silica_eV": 0.255, "slab_gap_eV": 3.282, "highest_filled_state_shares": {"Si": 0.01, "O": 0.53, "Hf": 0.03, "Tl": 0.42}, "lowest_empty_state_shares": {"Si": 0.02, "O": 0.37, "Hf": 0.06, "Tl": 0.54}, "threshold_shift_V": -2.087, "largest_force_left_eV_per_angstrom": 0.105, "dopants": {"Tl": {"effective_coordination_number": 3.38, "oxygen_bond_angstrom": 2.6, "share_of_its_oxygens_on_Si": 0.56, "share_of_its_oxygens_on_Hf": 0.52}}, "Si_O_Si_bridges": 45, "oxygens_on_one_Si": 6, "O_O_bonds": 0}, "structure_from_the_learned_potentials": {"cell_angstrom": [10.5, 10.5, 29.0], "elements": "Si O O O O Si O Si O O O O O O O O Si O O O O Si Si O Si Si Si Si O O O O O O O O O Si O O O Si Si O O O Si O Si Si Si Si O O Si O O O O O O O Si Si O O Si Si O Si O O Hf O O O Hf O O Hf O Hf Hf Hf O O O Hf Hf Hf O O O O O O O O O O O Hf O Hf Hf O O O Hf Hf O Hf O Hf O O O O O Hf Hf O O O O O Hf O O O O Hf Hf O Hf O O O O O O O Hf Hf Tl Tl Tl Tl Tl Tl O O O Tl Tl O", "tags": "111110011001101000000000011101110111111111001001100110110110101100000001212111111121211212121212122122221121111111212222212221112212211122221222111111111111", "positions_angstrom": [[1.916, 8.51, 12.766], [4.956, 7.538, 11.604], [7.928, 5.725, 16.121], [1.341, 7.673, 11.486], [4.128, 0.126, 10.313], [8.188, 0.898, 6.753], [1.486, 5.811, 5.104], [2.65, 0.383, 10.997], [0.479, 5.317, 12.255], [5.612, 6.841, 7.1], [10.018, 4.666, 8.363], [8.072, 3.294, 9.84], [9.287, 4.44, 14.058], [2.063, 1.444, 7.724], [8.883, 9.09, 10.213], [3.98, 1.221, 5.775], [5.26, 0.381, 6.346], [0.76, 6.857, 7.419], [5.217, 0.581, 7.946], [10.128, 4.132, 5.857], [8.543, 2.496, 7.079], [6.962, 6.324, 7.899], [1.515, 7.2, 6.013], [6.756, 0.891, 5.941], [4.861, 9.972, 9.055], [1.522, 6.073, 11.283], [9.209, 2.258, 10.427], [8.026, 4.388, 15.225], [9.312, 0.175, 5.778], [3.017, 5.607, 11.704], [8.46, 5.27, 11.537], [0.713, 8.771, 13.843], [3.102, 7.544, 6.227], [10.465, 0.044, 12.16], [6.12, 4.205, 11.499], [2.495, 1.93, 11.273], [6.287, 9.441, 9.671], [9.982, 9.867, 13.642], [1.632, 10.34, 9.851], [10.31, 1.664, 9.329], [6.732, 5.534, 9.328], [5.607, 4.135, 13.08], [1.259, 4.335, 5.817], [4.125, 8.691, 8.361], [1.451, 5.674, 9.729], [7.865, 5.227, 7.033], [2.407, 1.551, 6.094], [8.576, 9.324, 12.848], [9.588, 4.503, 12.452], [0.943, 5.465, 8.24], [9.067, 4.085, 7.112], [7.757, 9.153, 9.043], [6.82, 4.095, 14.149], [0.387, 9.993, 7.643], [9.041, 10.095, 11.461], [8.344, 0.988, 10.998], [1.448, 0.438, 5.398], [8.057, 3.028, 16.162], [3.035, 7.545, 13.456], [7.754, 7.709, 8.332], [9.837, 3.047, 11.721], [8.077, 10.421, 8.098], [7.352, 4.615, 10.525], [4.069, 6.615, 12.504], [0.643, 8.482, 5.46], [5.111, 9.277, 6.021], [0.287, 9.986, 6.02], [4.492, 8.036, 6.905], [2.027, 2.975, 5.36], [0.948, 0.635, 8.644], [1.867, 4.512, 7.32], [9.615, 0.156, 14.932], [8.586, 9.696, 22.358], [6.464, 7.985, 18.082], [4.705, 9.69, 23.844], [6.175, 2.663, 19.889], [10.227, 0.939, 19.754], [4.682, 2.866, 13.231], [8.945, 0.905, 18.181], [2.436, 6.169, 18.441], [6.214, 6.197, 19.848], [5.088, 7.918, 19.738], [0.751, 0.935, 23.455], [2.35, 9.709, 18.709], [7.47, 0.948, 22.075], [8.854, 6.224, 20.14], [1.241, 4.364, 18.227], [6.002, 0.942, 23.468], [7.678, 6.153, 18.302], [3.343, 6.18, 22.364], [3.623, 9.724, 20.266], [1.896, 9.682, 23.882], [8.961, 4.435, 18.294], [4.705, 6.184, 23.845], [3.68, 6.217, 20.156], [1.897, 6.18, 23.882], [3.648, 0.939, 18.259], [7.15, 6.196, 23.896], [1.9, 2.681, 23.881], [0.888, 6.202, 19.924], [4.755, 4.44, 21.88], [0.753, 7.933, 23.459], [4.751, 0.938, 21.883], [0.752, 4.433, 23.458], [2.352, 2.66, 18.727], [6.468, 0.889, 18.067], [4.708, 2.692, 23.837], [6.433, 4.42, 18.113], [7.67, 2.721, 18.4], [10.266, 7.904, 19.716], [3.695, 4.308, 18.376], [5.057, 0.943, 19.707], [2.862, 6.194, 16.5], [10.296, 4.466, 19.757], [9.998, 0.947, 21.871], [3.639, 2.622, 20.273], [10.002, 7.941, 21.875], [4.755, 7.932, 21.886], [9.955, 9.696, 23.829], [6.002, 4.442, 23.47], [8.588, 6.196, 22.364], [3.721, 8.11, 18.284], [7.473, 7.944, 22.078], [7.151, 2.694, 23.89], [7.148, 9.694, 23.887], [8.836, 9.696, 20.197], [5.125, 4.447, 19.756], [6.166, 9.693, 19.981], [2.224, 0.933, 22.067], [9.956, 6.191, 23.837], [8.84, 2.648, 20.158], [8.586, 2.697, 22.359], [3.341, 9.684, 22.365], [0.864, 9.683, 20.072], [7.63, 9.68, 18.565], [1.194, 0.929, 18.248], [10.0, 4.444, 21.874], [2.229, 7.931, 22.074], [7.473, 4.449, 22.079], [2.225, 4.432, 22.068], [0.881, 2.668, 20.095], [9.958, 2.692, 23.831], [6.004, 7.94, 23.472], [3.341, 2.684, 22.36], [4.226, 4.26, 15.997], [4.563, 7.864, 15.939], [0.018, 2.026, 16.03], [5.663, 9.526, 12.532], [2.332, 2.881, 13.417], [3.932, 3.346, 9.849], [2.619, 9.896, 12.302], [1.23, 8.008, 18.18], [4.874, 5.571, 13.455], [0.247, 6.842, 15.882], [6.505, 1.251, 15.183], [8.952, 7.975, 18.166]]}, "structure_after_r2SCAN": {"cell_angstrom": [10.5, 10.5, 29.0], "elements": "Si O O O O Si O Si O O O O O O O O Si O O O O Si Si O Si Si Si Si O O O O O O O O O Si O O O Si Si O O O Si O Si Si Si Si O O Si O O O O O O O Si Si O O Si Si O Si O O Hf O O O Hf O O Hf O Hf Hf Hf O O O Hf Hf Hf O O O O O O O O O O O Hf O Hf Hf O O O Hf Hf O Hf O Hf O O O O O Hf Hf O O O O O Hf O O O O Hf Hf O Hf O O O O O O O Hf Hf Tl Tl Tl Tl Tl Tl O O O Tl Tl O", "tags": "111110011001101000000000011101110111111111001001100110110110101100000001212111111121211212121212122122221121111111212222212221112212211122221222111111111111", "positions_angstrom": [[1.975, 8.456, 12.759], [5.159, 7.658, 11.756], [8.528, 5.693, 15.967], [1.49, 7.668, 11.416], [4.102, 0.098, 10.308], [8.188, 0.898, 6.753], [1.486, 5.811, 5.104], [2.631, 0.353, 11.016], [0.782, 5.263, 12.19], [5.612, 6.841, 7.1], [10.018, 4.666, 8.363], [8.103, 3.285, 9.804], [9.4, 4.422, 13.767], [2.063, 1.444, 7.724], [8.904, 9.116, 10.205], [3.98, 1.221, 5.775], [5.26, 0.381, 6.346], [0.76, 6.857, 7.419], [5.217, 0.581, 7.946], [10.128, 4.132, 5.857], [8.543, 2.496, 7.079], [6.962, 6.324, 7.899], [1.515, 7.2, 6.013], [6.756, 0.891, 5.941], [4.861, 9.972, 9.055], [1.759, 6.088, 11.205], [9.244, 2.248, 10.372], [8.401, 4.334, 15.113], [9.312, 0.175, 5.778], [3.281, 5.703, 11.589], [8.866, 5.389, 11.21], [0.718, 8.61, 13.791], [3.102, 7.544, 6.227], [10.453, -0.015, 12.256], [6.56, 4.431, 11.67], [2.498, 1.892, 11.306], [6.291, 9.454, 9.668], [9.956, 9.675, 13.668], [1.597, 10.338, 9.871], [10.293, 1.649, 9.253], [6.781, 5.544, 9.326], [5.853, 4.218, 13.131], [1.259, 4.335, 5.817], [4.125, 8.691, 8.361], [1.56, 5.674, 9.677], [7.865, 5.227, 7.033], [2.407, 1.551, 6.094], [8.545, 9.248, 12.823], [9.833, 4.538, 12.229], [0.943, 5.465, 8.24], [9.067, 4.085, 7.112], [7.761, 9.155, 9.049], [6.923, 4.097, 14.361], [0.387, 9.993, 7.643], [9.055, 10.084, 11.488], [8.404, 1.005, 11.03], [1.448, 0.438, 5.398], [8.704, 2.959, 15.958], [3.109, 7.516, 13.461], [7.754, 7.709, 8.332], [10.01, 3.059, 11.552], [8.077, 10.421, 8.098], [7.58, 4.705, 10.469], [4.243, 6.67, 12.544], [0.643, 8.482, 5.46], [5.111, 9.277, 6.021], [0.287, 9.986, 6.02], [4.492, 8.036, 6.905], [2.027, 2.975, 5.36], [0.948, 0.635, 8.644], [1.867, 4.512, 7.32], [9.591, -0.137, 15.027], [9.717, 9.616, 22.114], [7.51, 7.925, 17.836], [5.836, 9.609, 23.6], [7.266, 2.562, 19.691], [11.332, 0.867, 19.513], [4.863, 2.994, 12.914], [10.026, 0.852, 17.933], [3.515, 6.122, 18.264], [7.292, 6.149, 19.643], [6.173, 7.86, 19.505], [1.882, 0.854, 23.211], [3.433, 9.626, 18.464], [8.602, 0.867, 21.831], [9.968, 6.124, 19.893], [2.3, 4.259, 17.952], [7.133, 0.862, 23.224], [8.688, 6.088, 18.094], [4.474, 6.1, 22.12], [4.742, 9.625, 20.003], [3.027, 9.602, 23.638], [10.029, 4.369, 17.982], [5.836, 6.103, 23.602], [4.777, 6.149, 19.938], [3.028, 6.099, 23.639], [4.734, 0.844, 18.027], [8.281, 6.115, 23.652], [3.031, 2.6, 23.638], [1.986, 6.113, 19.664], [5.886, 4.359, 21.636], [1.884, 7.852, 23.215], [5.882, 0.857, 21.639], [1.883, 4.352, 23.214], [3.44, 2.571, 18.496], [7.536, 0.811, 17.83], [5.839, 2.611, 23.593], [7.5, 4.338, 17.988], [8.698, 2.671, 18.2], [11.344, 7.828, 19.47], [4.762, 4.274, 18.147], [6.151, 0.853, 19.482], [3.786, 6.104, 16.256], [11.354, 4.377, 19.482], [11.129, 0.866, 21.627], [4.75, 2.547, 20.018], [11.133, 7.86, 21.631], [5.886, 7.851, 21.642], [11.086, 9.615, 23.585], [7.133, 4.362, 23.226], [9.719, 6.115, 22.12], [4.78, 7.978, 18.038], [8.604, 7.863, 21.834], [8.282, 2.613, 23.646], [8.279, 9.613, 23.644], [9.956, 9.619, 19.923], [6.186, 4.371, 19.54], [7.29, 9.617, 19.738], [3.355, 0.852, 21.823], [11.087, 6.11, 23.593], [9.959, 2.599, 19.9], [9.717, 2.616, 22.116], [4.472, 9.603, 22.121], [1.98, 9.614, 19.83], [8.723, 9.589, 18.304], [2.265, 0.856, 17.976], [11.131, 4.364, 21.63], [3.36, 7.85, 21.83], [8.604, 4.368, 21.836], [3.356, 4.351, 21.825], [1.99, 2.586, 19.855], [11.09, 2.612, 23.587], [7.135, 7.859, 23.229], [4.472, 2.603, 22.116], [4.223, 3.929, 15.776], [5.662, 7.601, 15.702], [0.626, 1.59, 15.825], [5.695, 9.735, 12.598], [2.399, 3.083, 13.317], [4.383, 3.134, 10.29], [2.626, 9.876, 12.328], [2.282, 7.938, 17.933], [5.028, 5.605, 13.497], [1.204, 6.477, 15.78], [7.13, 1.042, 15.339], [10.014, 7.88, 17.927]]}, "run_times": ["melt and quench of 2 cells with the learned potential PET-MAD, 64 runs (156 atoms): 1,839 to 5,260 s each on 4 vCPUs (AMD EPYC, Intel Xeon).", "r²SCAN relaxation, 122 runs (156 atoms): 89 to 1,435 s each on 16 vCPUs (AMD EPYC, Intel Xeon).", "HSE06 single point, 4 runs (156 atoms): 441 to 870 s each on 16 vCPUs (AMD EPYC, Intel Xeon)."]}